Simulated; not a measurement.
{"reaction": "AuMe3(PMe3) + HF → AuMe2F(PMe3) + CH4", "what": "Exchange of Me in trimethyl(trimethylphosphine)gold with HF, in the gas", "ligands": {"Me": "methyl", "PMe3": "trimethylphosphine"}, "about": "Each species is calculated as one uncharged molecule in vacuum, in its lowest form found, whatever its form in a real solid, liquid or vapour. Molecules are chosen to fill series, and some have never been made.", "series": ["Exchange of Me in AuMe3(PMe3) with a co-reactant, in the gas"], "method": {"program": "The DFT code, in Gaussian basis sets, with all electrons and scalar relativity (X2C).", "structures": "Shapes, conformers and spins were searched with the learned potential OrbMol-v2. The lowest few of each spin were then relaxed in PBE0-D3(BJ), which also gave the harmonic vibrations. That used x2c-TZVPPall on C and H, and the energies' basis on other atoms.", "energies": "Single points on those structures, each with a search for lower electronic states, in x2c-TZVPPall (quadruple zeta from K on) with added diffuse functions, and with no counterpoise correction. Open shells are unrestricted, and so is a singlet where that lowers it. Each species has the spin that is lowest in ωB97M-V, which is the main method. ωB97M(2) is a double hybrid. Its second-order term can fail badly for a partly filled d shell, above all in the first row.", "CCSD(T)": "On restricted Hartree–Fock orbitals, in x2c-TZVPPall, plus MP2's change on going to x2c-QZVPPall with added diffuse functions. Hf to Hg instead have cc-pwCVTZ-PP and cc-pwCVQZ-PP, with core potentials. The valence is correlated, with any shells just under it, and the rest is frozen. It isn't extrapolated to a complete basis.", "thermal_terms": "An ideal gas at 1 bar, of rigid rotors with PBE0-D3(BJ)'s unscaled harmonic vibrations. The entropy of modes under about 100 cm⁻¹ is damped by Grimme's formula. Only one conformer counts, so entropies and free energies of floppy molecules are rough. All the methods share these terms, and the spin–orbit shift.", "charges_and_bond_orders": "Intrinsic charges and spin populations come from the DFT code's own form of intrinsic atomic orbitals, and bond orders are Wiberg–Mayer indices in similar orbitals.", "spin_orbit_coupling": "Its shift is that of self-consistent two-component PBE0, in a triple-zeta basis with spin–orbit core potentials on heavy atoms. A light degenerate radical has its first-order lowering instead, and a free F, Cl or Br atom has its hydride's shift plus that lowering (an atom's from the DFT code's built-in PBE atom)."}, "check_against_measurements": "This reaction counts as unchecked, as the check had too few cases like it. On 30 measured exchange enthalpies (nearly all the mean, per ligand, of replacing all of a centre's halides, methyls or hydrides with HF or water), ωB97M-V is off by a mean of 5 kJ/mol (11%), and passes the marks that were set beforehand.", "check_of_the_search": "Of 139 random reactions that were searched again, with 2.5 times the effort and other random starts, 0 of 263 species and 2 of 32 saddles came out over 4 kJ/mol lower. The largest fall in a barrier was 41 kJ/mol (13%). The reaction enthalpies moved by a mean of 0.1 kJ/mol (0.04%). That leaves out 1 whose repeat hadn't ended.", "products_less_reactants": {"enthalpy_at_298_K_kJ_per_mol": {"ωB97M-V": -64.8, "PBE0-D3(BJ)": -60.2, "r²SCAN-D4": -79.4, "ωB97M(2)": -62.3, "CCSD(T)": -54.1}, "agreement": "The 5 values agree on its sign. They span 25 kJ/mol, or 39% of ωB97M-V's.", "its_parts_kJ_per_mol": {"ωB97M-V electronic energy": -68.9, "spin–orbit shift": 1.2, "PBE0-D3(BJ) zero-point energy": 3.6, "heating to 298 K": -0.7}, "PBE0-D3(BJ)_entropy_at_298_K_J_per_mol_K": 1, "ωB97M-V_Gibbs_energy_at_1_bar_kJ_per_mol": {"298 K": -65, "500 K": -65, "700 K": -63}, "D3(BJ)_dispersion's_part_of_PBE0's_value_kJ_per_mol": 8.8}, "barrier": {"path": "One step, in the reactant's spin, in which one molecule of the co-reactant binds to the centre, and passes a hydrogen to the leaving ligand's donor atom. No other mechanism was searched, and one may be faster. Any complex of the two reactants isn't calculated here. Where a Lewis acid meets a base such as NH3 or H2O, the barrier from their complex can be higher by 100 kJ/mol or more.", "search": "It's the lowest found in 24 tries with the learned potential OrbMol-v2, refined in PBE0-D3(BJ). Only the potential's own saddle, which lies close by, was followed downhill to both sides.", "check_against_measurements": "This kind of step is unchecked, as the check had no such case. A check on 9 measured activation energies (of β-hydride elimination from alkyls of B, Al and Ga, and of the decay of SiH4, Si2H6 and GeH4) missed its marks, as only 5 gave a saddle in PBE0. With ωB97M-V added for such saddles, 9 of the same cases give one, and ωB97M-V is off by a mean of 10 kJ/mol (6.3%), and most on Si2H6, whose saddle lies under its products. Its changes between like molecules are 83% off, and too few are clear for a verdict.", "from_the_separate_reactants_to_the_saddle_without_tunnelling": {"enthalpy_at_298_K_kJ_per_mol": {"ωB97M-V": 58.2, "PBE0-D3(BJ)": 57.4, "r²SCAN-D4": 42.5, "ωB97M(2)": 63.0, "CCSD(T)": 72.4}, "agreement": "The 5 values agree on its sign. They span 30 kJ/mol, or 51% of ωB97M-V's.", "its_parts_kJ_per_mol": {"ωB97M-V electronic energy": 59.9, "spin–orbit shift": 1.7, "PBE0-D3(BJ) zero-point energy": 1.2, "heating to 298 K": -4.6}, "PBE0-D3(BJ)_entropy_at_298_K_J_per_mol_K": -140, "ωB97M-V_Gibbs_energy_at_1_bar_kJ_per_mol": {"298 K": 100, "500 K": 129, "700 K": 159}, "D3(BJ)_dispersion's_part_of_PBE0's_value_kJ_per_mol": -8.2}, "saddle_in_PBE0-D3(BJ)": {"imaginary_wavenumber_cm⁻¹": 351, "breaking": [{"bond": "F–H", "length_Å": 1.443, "order": 0.18}, {"bond": "Au–C", "length_Å": 2.408, "order": 0.14}], "forming": [{"bond": "C–H", "length_Å": 1.222, "order": 0.67}, {"bond": "Au–F", "length_Å": 2.683, "order": 0.04}], "moving_hydrogen's_intrinsic_charge_e": 0.25, "centre's_intrinsic_charge_e": 0.95, "atoms_Å": "Au 0.000 0.000 0.000; C -1.510 1.038 0.891; H -2.052 0.410 1.596; H -2.190 1.401 0.122; H -1.069 1.883 1.417; C 0.457 1.759 -0.984; H -0.208 2.580 -0.725; H 0.407 1.579 -2.059; H 1.481 2.016 -0.707; C 1.659 -1.027 -1.412; H 2.068 -2.036 -1.488; H 0.734 -1.034 -1.999; H 2.340 -0.305 -1.856; C 0.492 -3.450 0.807; P -0.434 -1.965 1.262; C -2.168 -2.525 1.228; C -0.083 -1.688 3.012; H 1.547 -3.204 0.915; H 0.216 -4.279 1.460; H 0.276 -3.720 -0.227; H -2.436 -2.817 0.212; H -2.834 -1.720 1.538; H -2.312 -3.379 1.893; H -0.291 -2.587 3.595; H -0.696 -0.867 3.386; H 0.971 -1.416 3.068; F 2.154 -1.065 1.192; H 1.796 -0.938 -0.201"}}, "rates": {"method": "Transition-state theory for this one path, with no tunnelling or recrossing, for a free precursor molecule in 100 Pa of the co-reactant. It's capped where the step or its reverse would outrun the collisions of hard spheres 5 Å across. Where the two bind by over about 90 kJ/mol, most of the precursor can be held as their complex, and reacts more slowly than this. It's the forward rate alone, in the high-pressure limit, so a small molecule at a reactor's pressure can be far slower, and a surface far faster. The rates aren't checked against measurements, and an error of 10 kJ/mol changes one 8-fold at 300 °C. The methods share their entropies, whose error can be tenfold too, and isn't in the spread.", "200 °C": {"log10_of_the_rate_per_s": {"ωB97M-V": -3.8, "PBE0-D3(BJ)": -3.7, "r²SCAN-D4": -2.1, "ωB97M(2)": -4.4, "CCSD(T)": -5.4}, "spread_across_methods_in_powers_of_ten": 3.3, "in_ωB97M-V": {"set_by": "the saddle", "ΔH_kJ_per_mol": 57, "log10_of_the_prefactor_of_exp(−ΔH/RT)_per_s": 2.5}}, "300 °C": {"log10_of_the_rate_per_s": {"ωB97M-V": -2.7, "PBE0-D3(BJ)": -2.6, "r²SCAN-D4": -1.2, "ωB97M(2)": -3.1, "CCSD(T)": -4.0}, "spread_across_methods_in_powers_of_ten": 2.7, "in_ωB97M-V": {"set_by": "the saddle", "ΔH_kJ_per_mol": 57, "log10_of_the_prefactor_of_exp(−ΔH/RT)_per_s": 2.5}}, "400 °C": {"log10_of_the_rate_per_s": {"ωB97M-V": -1.8, "PBE0-D3(BJ)": -1.8, "r²SCAN-D4": -0.6, "ωB97M(2)": -2.2, "CCSD(T)": -3.0}, "spread_across_methods_in_powers_of_ten": 2.3, "in_ωB97M-V": {"set_by": "the saddle", "ΔH_kJ_per_mol": 57, "log10_of_the_prefactor_of_exp(−ΔH/RT)_per_s": 2.6}}}, "species": [{"species": "AuMe3(PMe3)", "name": "trimethyl(trimethylphosphine)gold", "formula": "C6H18AuP", "spin": "singlet", "spins_tried": ["singlet", "triplet"], "starts_relaxed": {"by the learned potential": 46, "by DFT, until clearly higher": 4}, "in_PBE0-D3(BJ)": {"bonds_to_the_centre": [{"ligand": "Me", "count": 2, "distances_Å": {"Au–C": 2.111}, "bond_order": 0.48, "relaxed_force_constant_N_per_m": 207, "ligand's_intrinsic_charge_e": -0.45}, {"ligand": "Me", "count": 1, "distances_Å": {"Au–C": 2.063}, "bond_order": 0.58, "relaxed_force_constant_N_per_m": 241, "ligand's_intrinsic_charge_e": -0.32}, {"ligand": "PMe3", "count": 1, "distances_Å": {"Au–P": 2.329}, "bond_order": 0.39, "relaxed_force_constant_N_per_m": 162, "ligand's_intrinsic_charge_e": 0.3}], "angles_degrees": {"C–Au–C": [88, 176], "C–Au–P": [90, 93, 179]}, "centre's_charge_e": {"intrinsic": 0.91, "Bader": 0.32}, "dipole_moment_D": 5.49, "highest_filled_level_eV": -6.14, "orbital_gap_eV": 5.65, "zero_point_energy_kJ_per_mol": 587.7, "entropy_at_298_K_J_per_mol_K": 509, "strongest_harmonic_infrared_bands_[cm⁻¹,km/mol]": [[974, 142], [3026, 108], [3046, 54], [3102, 74], [3134, 55]], "atoms_Å": "Au 0.000 0.000 0.000; C -1.394 1.104 1.138; H -1.869 0.567 1.964; H -2.185 1.461 0.473; H -0.894 1.980 1.555; C 0.377 1.717 -1.080; H -0.239 2.550 -0.744; H 0.181 1.518 -2.135; H 1.432 1.975 -0.970; C 1.418 -0.986 -1.205; H 2.241 -1.380 -0.601; H 0.968 -1.827 -1.741; H 1.841 -0.304 -1.944; C 0.388 -3.449 0.809; P -0.462 -1.908 1.252; C -2.216 -2.377 1.227; C -0.081 -1.709 3.015; H 1.466 -3.299 0.870; H 0.095 -4.264 1.473; H 0.145 -3.713 -0.220; H -2.503 -2.630 0.206; H -2.818 -1.529 1.551; H -2.406 -3.232 1.878; H -0.369 -2.594 3.586; H -0.611 -0.837 3.399; H 0.989 -1.537 3.132"}}, {"species": "HF", "name": "hydrogen fluoride", "formula": "HF", "smiles": "F", "spin": "singlet"}, {"species": "AuMe2F(PMe3)", "name": "fluorodimethyl(trimethylphosphine)gold", "formula": "C5H15AuFP", "spin": "singlet", "spins_tried": ["singlet", "triplet"], "starts_relaxed": {"by the learned potential": 46, "by DFT, until clearly higher": 3}, "in_PBE0-D3(BJ)": {"bonds_to_the_centre": [{"ligand": "Me", "count": 1, "distances_Å": {"Au–C": 2.029}, "bond_order": 0.7, "relaxed_force_constant_N_per_m": 270, "ligand's_intrinsic_charge_e": -0.27}, {"ligand": "Me", "count": 1, "distances_Å": {"Au–C": 2.047}, "bond_order": 0.6, "relaxed_force_constant_N_per_m": 248, "ligand's_intrinsic_charge_e": -0.29}, {"ligand": "F", "count": 1, "distances_Å": {"Au–F": 2.033}, "bond_order": 0.25, "relaxed_force_constant_N_per_m": 226, "ligand's_intrinsic_charge_e": -0.74}, {"ligand": "PMe3", "count": 1, "distances_Å": {"Au–P": 2.364}, "bond_order": 0.37, "relaxed_force_constant_N_per_m": 147, "ligand's_intrinsic_charge_e": 0.31}], "angles_degrees": {"C–Au–C": [89], "C–Au–F": [93, 179], "C–Au–P": [98, 173], "F–Au–P": [81]}, "centre's_charge_e": {"intrinsic": 0.99, "Bader": 0.53}, "dipole_moment_D": 5.87, "highest_filled_level_eV": -6.93, "orbital_gap_eV": 6.35, "zero_point_energy_kJ_per_mol": 498.6, "entropy_at_298_K_J_per_mol_K": 497, "strongest_harmonic_infrared_bands_[cm⁻¹,km/mol]": [[480, 93], [967, 61], [978, 142], [3046, 69], [3158, 37]], "atoms_Å": "Au 0.000 0.000 0.000; C -0.528 -0.947 -1.714; H -1.612 -0.889 -1.838; H -0.049 -0.508 -2.586; H -0.241 -1.998 -1.643; C 1.211 1.226 -1.105; H 1.965 0.644 -1.636; H 1.683 1.899 -0.388; H 0.622 1.792 -1.827; F 0.504 0.921 1.741; C -0.254 -2.013 2.765; P -1.313 -1.274 1.497; C -2.424 -0.182 2.419; C -2.360 -2.629 0.895; H 0.376 -1.214 3.157; H 0.384 -2.774 2.315; H -0.844 -2.460 3.567; H -2.917 -0.712 3.236; H -1.815 0.634 2.808; H -3.176 0.231 1.746; H -3.080 -2.239 0.175; H -1.740 -3.369 0.388; H -2.895 -3.109 1.715"}}, {"species": "CH4", "name": "methane", "formula": "CH4", "smiles": "C", "spin": "singlet"}], "run_times": ["search over shapes, conformers and spins, with the learned potential OrbMol-v2, 4 runs (2 to 26 atoms): 10 to 224 s each on 4 vCPUs (AMD EPYC).", "PBE0-D3(BJ) relaxations and vibrations, in the DFT code (26 atoms): 419 s on 16 vCPUs (AMD EPYC).", "single points in four functionals, with PBE0's charges and bond orders, in the DFT code, 2 runs (26 to 28 atoms): 191 to 221 s each on 16 vCPUs (AMD EPYC).", "PBE0-D3(BJ) relaxations and vibrations, in the DFT code, 2 runs (2 to 5 atoms): 4 to 7 s each on 4 vCPUs (AMD EPYC).", "single points in four functionals, with PBE0's charges and bond orders, in the DFT code, 2 runs (2 to 5 atoms): 9 to 14 s each on 4 vCPUs (AMD EPYC).", "PBE0-D3(BJ) relaxations and vibrations, in the DFT code (23 atoms): 524 s on 8 vCPUs (AMD EPYC).", "single points in four functionals, with PBE0's charges and bond orders, in the DFT code (23 atoms): 300 s on 8 vCPUs (AMD EPYC).", "PBE0 single points without and with spin–orbit coupling, in the DFT code, 3 runs (23 to 28 atoms): 16 to 32 s each on 8 vCPUs (AMD EPYC).", "CCSD(T) in a triple-zeta basis, and MP2 in a quadruple-zeta one, in the DFT code, 2 runs (26 to 28 atoms): 31 to 47 s each on one H200.", "PBE0 single points without and with spin–orbit coupling, in the DFT code, 2 runs (2 to 5 atoms): 3 s each on 4 vCPUs (AMD EPYC).", "CCSD(T) in a triple-zeta basis, and MP2 in a quadruple-zeta one, in the DFT code, 2 runs (2 to 5 atoms): 3 to 5 s each on 4 vCPUs (AMD EPYC).", "CCSD(T) in a triple-zeta basis, and MP2 in a quadruple-zeta one, in the DFT code (23 atoms): 31 s on one H100.", "search for the saddle point, with the learned potential OrbMol-v2 (28 atoms): 1,643 s on 4 vCPUs (AMD EPYC).", "PBE0-D3(BJ) saddle search and vibrations, in the DFT code (28 atoms): 228 s on 16 vCPUs (AMD EPYC)."]}